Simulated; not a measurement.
{"formula": "PbRu(PO4)2", "space_group": "C2/m", "property": "altermagnetism and spin splitting", "method": {"name": "r²SCAN", "program": "dft", "known_error": "Its classing of a given order agreed with a second analysis for all 137 antiferromagnets in our tests, so it is as sure as the calculated order and structure."}, "notes": ["These values belong to the calculated collinear order, which may well not be the real one, and another order would have others.", "In the calculated order, spins are opposed in half of the Ru–Ru pairs at 4.78 Å and in all at 5.23 Å. The real crystal's pattern can be another.", "The values leave out spin–orbit coupling.", "The remaining notes are on the crystal's structure and ground state.", "The magnetic orders were compared without spin–orbit coupling, which is strong on Ru, and can change which is lowest.", "r²SCAN can choose the wrong magnetic order, or give one to a crystal that really has none."], "caution": "The crystal's structure or ground state is in some doubt; see the notes after the results.", "values": {"is_altermagnet": false, "largest_spin_moment_within_a_sphere_μB": 1.09}, "structure": {"cell": {"a": 8.007, "b": 5.231, "c": 7.479, "beta": 93.98}, "sites": [["Pb", "2a", 0, 0, 0], ["Ru", "2c", 0, 0, 0.5], ["P", "4i", 0.3682, 0, 0.7107], ["O", "4i", 0.2408, 0, 0.5472], ["O", "4i", 0.3025, 0, 0.8947], ["O", "8j", 0.02, 0.2573, 0.3046]], "relaxed_in": "r²SCAN", "starting_structure": "a calculated one from the Open Quantum Materials Database"}, "ground_state": {"method": "r²SCAN", "program": "dft", "energy_above_hull_meV_per_atom": 4, "magnetic_order": "antiferromagnetic"}, "notes_on_the_results": {"notes": ["It isn't an altermagnet, since a translation takes one spin's atoms to the other's, which makes the two spins' bands the same at every k-point. None of the orders that were searched is one.", "The remaining notes are on the crystal's structure and ground state.", "Without a U, the gap in r²SCAN of a compound with moments on an open d shell can be several times too narrow."]}}